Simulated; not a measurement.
{"formula": "Ni6Cu2Ga", "space_group": "P4_2/mnm", "property": "electric field gradients and quadrupole couplings", "method": {"name": "r²SCAN", "program": "our DFT code", "known_error": "In our tests on 74 crystals, none a known magnet or with a U, 83 quadrupole couplings lay typically 10% from the measured ones, but small ones can be far off, and in four salts with nearly degenerate d orbitals Fe's Mössbauer splittings were mostly 1.6 to 3 times too large."}, "notes": ["The gradients are for atoms at rest. Vzz is the tensor's principal value of largest size. A coupling is the size of eQVzz/h, for the isotope's tabulated quadrupole moment Q (Stone, IAEA, INDC(NDS)-0833, 2021). A site's number counts its element's sites in the structure's order.", "The gradients are those of the magnetic state, whose order, uneven filling of the orbitals or slight distortion can give a site a gradient or an asymmetry that the structure's symmetry forbids. Where it makes a site's atoms differ, the largest is given. An NQR line leaves out the hyperfine field of that order, which would split it."], "caution": "Some of these results are doubtful; see the notes after them.", "structure": {"cell": {"a": 7.438, "c": 3.558}, "sites": [["Ni", "4f", 0.3358, 0.3358, 0], ["Ni", "8i", 0.0033, 0.3372, 0], ["Cu", "4g", 0.3275, 0.6725, 0], ["Ga", "2a", 0, 0, 0]], "relaxed_in": "r²SCAN", "starting_structure": "a calculated one from the Alexandria database"}, "values": {"sites": {"Ni1": {"Vzz_1e21_V_per_m2": 0.91, "asymmetry": 0.07, "isotope": "61Ni", "quadrupole_coupling_size_MHz": 3.57, "highest_NQR_line_MHz": 1.78}, "Ni2": {"Vzz_1e21_V_per_m2": -0.71, "asymmetry": 0.25, "isotope": "61Ni", "quadrupole_coupling_size_MHz": 2.76, "highest_NQR_line_MHz": 1.4}, "Cu": {"Vzz_1e21_V_per_m2": -1.57, "asymmetry": 0.22, "Vzz_axis": "at right angles to c", "isotope": "63Cu", "quadrupole_coupling_size_MHz": 8.33, "highest_NQR_line_MHz": 4.2}, "Ga": {"Vzz_1e21_V_per_m2": -1.86, "asymmetry": 0.44, "isotope": "69Ga", "quadrupole_coupling_size_MHz": 7.71, "highest_NQR_line_MHz": 3.97}}}, "ground_state": {"method": "r²SCAN", "program": "our DFT code", "energy_above_hull_meV_per_atom": 58, "magnetic_order": "ferromagnetic", "kind_of_order_is_decided_in_this_method": false}, "notes_on_the_results": {"notes": ["By Löwdin's projections, Cu's d orbitals hold 9.72 electrons, and dxy + dx²−y² − (dxz + dyz)/2 − dz² is −0.01, with z along the axis of Vzz. These counts move charge from anions to cations, so they compare only between sites with like neighbours, and to about 0.03 electron. A positive imbalance makes Vzz more positive, but uneven p orbitals, which aren't counted, often outweigh it.", "The gradient at Ni1 and Ni2 is less sure than the known error says. In our repeats of gradients over 0.3 × 10²¹ V/m² that passed our other checks, our DFT code's and VASP's sizes differed by over a quarter at 17 of 48 sites of Ni and 12 of 44 of Ir, against 4% of all others.", "At Ni1, Ni2 and Ga, a coarser mesh of k-points may change the gradient by up to a quarter, or by 0.04 × 10²¹ V/m² where it is small.", "The remaining notes are on the crystal's structure and ground state.", "The magnetic order is undecided, since the lowest states are too close to rank with confidence. DFT often gives a metal weak moments that the real one lacks, so this one's may not be real."]}, "run_times": {"this_property": ["Our DFT code, r²SCAN single point with electric field gradients, 2 runs (18 atoms, spin-polarised): 81 s (448 k-points) and 3.0 min (980 k-points) on 16 vCPUs (Intel Xeon).", "Our DFT code, r²SCAN single point (18 atoms, 448 k-points, spin-polarised): 95 s on 16 vCPUs (Intel Xeon).", "Together these used 95 vCPU-minutes."]}}